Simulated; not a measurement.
{"formula": "Y4Te2SeS4", "space_group": "C2/m", "property": "band gap under pressure", "method": {"name": "r²SCAN+rVV10, from cells of slightly less and more volume with the shape and atoms relaxed, at 0 K", "program": "dft", "known_error": "In our tests of r²SCAN on nine mostly stiff crystals without moments, the gap's dE/d ln V was on average 1.0 eV from the measured one and its dE/dP 7 meV per GPa, though a soft crystal's error per GPa can be many times that."}, "notes": ["The slopes leave out spin–orbit coupling, which can change them.", "The remaining notes are on the crystal's structure and ground state.", "The gap in r²SCAN+rVV10 is typically 20 to 30% too narrow, by our tests."], "values": {"gap_slope_with_pressure_meV_per_GPa": -53.2, "gap_slope_with_log_volume_eV": 3.17, "least_direct_gap_slope_with_log_volume_eV": 3.17, "hydrostatic_bulk_modulus_GPa": 59.5}, "structure": {"cell": {"a": 6.665, "b": 13.548, "c": 6.665, "beta": 104.45}, "sites": [["Y", "8j", 0.2492, 0.3429, 0.7493], ["Te", "4i", 0.3673, 0, 0.6321], ["Se", "2a", 0, 0, 0], ["S", "4g", 0, 0.2868, 0], ["S", "4h", 0, 0.2128, 0.5]], "relaxed_in": "r²SCAN+rVV10", "starting_structure": "a calculated one, made by putting other elements into a structure from the Materials Project or the Crystallography Open Database and relaxing it with the learned potential PET-OMat"}, "ground_state": {"method": "r²SCAN+rVV10", "program": "dft", "energy_above_hull_meV_per_atom": 11, "band_gap_eV": 1.66, "band_gap_with_spin_orbit_eV": 1.59, "magnetic_order": "none"}, "notes_on_the_results": {"notes": ["With 2% less and more volume (steps of 0.02 in ln V), and the shape and atoms relaxed, the pressure changes by +1.24 and −1.14 GPa, which is a bulk modulus of 59.5 GPa. Each 1% of volume changes a by 0.32%, b by 0.34% and c by 0.32%, and the angles too.", "The r²SCAN+rVV10 gap changes by −65 meV when squeezed and by +62 meV when stretched, so dE/d ln V is 3.17 eV and dE/dP is −53.2 meV per GPa.", "The least direct gap changes by −65 meV when squeezed and by +62 meV when stretched, so its dE/d ln V is 3.17 eV and its dE/dP is −53.2 meV per GPa."]}, "run_times": {"this_property": ["r²SCAN+rVV10 relaxation in a fixed cell, 7 runs (11 atoms, 135 k-points): from 12 s (3 steps) to 24 s (5 steps) on 16 vCPUs (AMD EPYC), summing to 2.1 min.", "r²SCAN+rVV10 single point with band energies, 3 runs (11 atoms, 36 k-points, bands at 48 k-points): 7 to 10 s each on 16 vCPUs (AMD EPYC), summing to 25 s.", "Together these used 40 vCPU-minutes."]}}